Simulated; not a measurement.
{"formula": "LaPt2Sn", "space_group": "P6_3/mmc", "property": "plasma frequency and Fermi velocity", "method": {"name": "r²SCAN", "program": "The DFT code and BoltzTraP2 26.3.1", "known_error": "In our tests on 28 metals, its plasma frequencies missed the measured ones by 13% in the median and were mostly too high, most of all in the magnets Fe and FeSn, at 1.7 and 2.6 times the measured."}, "notes": ["BoltzTraP2 interpolated the bands from 640 irreducible k-points. The sums over the Fermi surface are at 300 K, without spin–orbit coupling. The plasma frequency is Drude's, unscreened. All electrons are taken to have one mean free path λ, which isn't calculated. Correlations that make electrons heavier are left out."], "values": {"plasma_frequency_eV": 5.26, "rms_fermi_velocity_1e5_m_per_s": 6.92, "resistivity_times_mean_free_path_1e-16_ohm_m2": 13.0, "lowest_plasma_frequency_eV": 4.37, "highest_plasma_frequency_eV": 5.64, "resistivity_times_mean_free_path_along_best_axis_1e-16_ohm_m2": 11.6, "resistivity_times_mean_free_path_along_worst_axis_1e-16_ohm_m2": 17.4}, "structure": {"cell": {"a": 4.605, "c": 9.662}, "sites": [["La", "2c", "1/3", "2/3", 0.25], ["Pt", "4f", "1/3", "2/3", 0.5768], ["Sn", "2a", 0, 0, 0]], "relaxed_in": "r²SCAN", "starting_structure": "a calculated one from the Open Quantum Materials Database"}, "ground_state": {"method": "r²SCAN", "program": "dft", "energy_above_hull_meV_per_atom": 55, "magnetic_order": "none"}, "notes_on_the_results": {"notes": ["The plasma frequency is 5.64 eV in the ab plane and 4.37 along c, with a root mean square of 5.26. On their own k-mesh, these sums have 0.49 states per eV and atom at the Fermi level.", "The resistivity times λ is 11.6 × 10⁻¹⁶ Ω m² in the ab plane and 17.4 along c, with a harmonic mean of 13.0."]}, "run_times": {"this_property": ["r²SCAN single point with band energies, 2 runs (8 atoms, 324 k-points): 14 s (bands at 42 k-points) and 19 s (bands at 96 k-points) on 4 vCPUs (Intel Xeon).", "r²SCAN single point with band energies, 5 runs (8 atoms, 324 k-points): from 7 s (bands at 264 k-points) to 12 s (bands at 640 k-points) on 16 vCPUs (AMD EPYC), summing to 50 s.", "BoltzTraP2, band interpolation and Boltzmann transport, 4 runs (8 atoms, 7 bands): from 10 s (42 irreducible k-points) to 20 s (640 irreducible k-points) on 4 vCPUs (AMD EPYC), summing to 52 s.", "Together these used 19 vCPU-minutes."]}}